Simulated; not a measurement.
{"formula": "Ac(OH)Br2", "space_group": "P2_1/m", "property": "relaxed structure and formation energy", "method": {"name": "r²SCAN+rVV10", "program": "dft", "known_error": "On compounds with a large volume per atom in our tests, it missed measured formation enthalpies by 0.06 eV per atom and volumes by 1.7% on average."}, "notes": ["The values with spin–orbit coupling rest on a further run, with no atom moved. All the others leave it out.", "The hull is built from a list of measured and predicted phases of these elements, in the same method. Most of those were relaxed by a learned potential and then loosely by DFT, which in a few left the potential's cell as it was.", "The formation energy leaves out zero-point energy, which matters with so much hydrogen.", "A label such as Br1 counts that element's sites, in the structure's order.", "The formation energy is relative to fcc Ac, O₂ molecules, H₂ molecules and solid Br₂.", "Our list of phases has no other structure of this formula, so none was compared.", "Actinium has no stable isotope, so this crystal is radioactive.", "The gap in r²SCAN+rVV10 is typically 20 to 30% too narrow, by our tests.", "With spin–orbit coupling a gap in r²SCAN+rVV10 is usually too narrow, so it needn't be nearer the real one than the gap without."], "caution": "Some of these results are doubtful; see the notes after them.", "structure": {"cell": {"a": 6.148, "b": 4.242, "c": 8.877, "beta": 106.39}, "sites": [["Ac", "2e", 0.318, 0.25, 0.2294], ["O", "2e", 0.8406, 0.25, 0.7254], ["H", "2e", -0.0331, 0.25, 0.6801], ["Br", "2e", 0.2941, 0.25, 0.5887], ["Br", "2e", 0.7555, 0.25, 0.066]], "relaxed_in": "r²SCAN+rVV10", "before_relaxation": {"source": "a calculated one from the Alexandria database", "space_group": "P2_1/m", "cell": {"a": 6.82, "b": 4.209, "c": 9.409, "beta": 110.97}, "sites": [["Ac", "2e", 0.2394, 0.25, 0.2487], ["O", "2e", 0.9025, 0.25, 0.6995], ["H", "2e", 0.0378, 0.25, 0.6849], ["Br", "2e", 0.3679, 0.25, 0.6192], ["Br", "2e", 0.762, 0.25, 0.016]]}}, "values": {"formation_energy_eV_per_atom": -2.29, "energy_above_hull_meV_per_atom": 35, "cohesive_energy_eV_per_atom": 4.69, "band_gap_eV": 4.57, "gap_is_direct": false, "least_direct_gap_eV": 4.89, "density_g_per_cm3": 6.04, "volume_Å3_per_atom": 22.21, "magnetic_order": "none", "formation_energy_with_spin_orbit_eV_per_atom": -2.285, "band_gap_with_spin_orbit_eV": 4.41, "least_direct_gap_with_spin_orbit_eV": 4.81, "dimensions_of_bonding": 3, "is_polar": false, "nearest_neighbours_Å": {"O–H": 0.97, "H–Br": 2.37, "Ac–O": 2.42, "O–Br": 3.21}, "neighbours": {"Ac": "2 O at 2.42 Å (123° apart) and 7 Br at 3.23 to 3.40 Å", "O": "1 H at 0.97 Å and 2 Ac at 2.42 Å (Ac–O–Ac 123°)", "H": "1 O at 0.97 Å, facing 1 Br at 2.37 Å (O–H···Br 176°)", "Br1": "1 H at 2.37 Å (bonded to another atom) and 3 Ac (1 at 3.23 and 2 at 3.26 Å)", "Br2": "1 O at 3.21 Å and 4 Ac (2 at 3.30, 1 at 3.35 and 1 at 3.40 Å)"}, "lowest_mixture_of_other_formulas": [{"formula": "Ac(OH)2Br", "space_group": "P2_1/m", "share_of_atoms": 0.6, "formation_energy_eV_per_atom": -2.28, "structure_is_by_analogy": true}, {"formula": "AcBr3", "space_group": "P6_3/m", "share_of_atoms": 0.4, "formation_energy_eV_per_atom": -2.394, "structure_is_from": "the Materials Project"}], "energy_above_that_mixture_meV_per_atom": 35}, "notes_on_the_results": {"notes": ["DFT reaches this structure both by itself and after a learned potential has taken the relaxation's first steps. No distortion of lower symmetry was looked for, except any that an order of spins or orbitals brings, so the crystal may be unstable against one.", "The crystal's relaxation moved far from the starting structure.", "Through its 2 O and 7 Br, Ac shares faces with 2 Ac, edges with 6 Ac, and corners with 2 Ac.", "The crystal's strongest bonds, judged by their lengths, formed layers before its relaxation, and now form a three-dimensional network. A bond that joins them, Ac–Br, has shortened from 4.80 to 3.40 Å.", "No moments survive from a start with parallel spins.", "The band gap is indirect, from Γ to the zone-boundary point k = (0.5, 0, −0.5). The least direct gap lies at the zone-boundary point k = (0.5, 0, −0.5). Here k is in the reciprocal axes of the conventional cell."]}, "run_times": {"relaxation_and_ground_state": ["The learned potential PET-MAD, first guess at the structure, which DFT may not use (10 atoms): 13 s on 4 vCPUs (AMD EPYC).", "r²SCAN+rVV10 single point, 4 runs (10 atoms): from 14 s (36 k-points) to 57 s (36 k-points, spin-polarised) on 4 vCPUs, summing to 2.3 min.", "r²SCAN+rVV10 relaxation (10 atoms, 50 k-points, 17 steps): 50 s on 16 vCPUs (AMD EPYC).", "r²SCAN+rVV10 relaxation, 2 runs (10 atoms): 53 s (36 k-points, 2 steps) and 4.0 min (32 k-points, 13 steps) on 4 vCPUs (Intel Xeon).", "r²SCAN+rVV10 single point with band energies (10 atoms, 50 k-points, bands at 109 k-points): 7 s on 16 vCPUs (AMD EPYC).", "r²SCAN+rVV10 single point with band energies, 2 runs (10 atoms, 50 k-points): 21 s (bands at 28 k-points) and 34 s (bands at 34 k-points) on 4 vCPUs.", "r²SCAN+rVV10+SOC single point with band energies, 2 runs (10 atoms, 36 k-points): 34 s (bands at 14 k-points) and 1.9 min (with a search for the band edges over many further k-points) on 16 vCPUs.", "Together these used 88 vCPU-minutes."]}}